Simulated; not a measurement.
{"material": "amorphous TiO₂", "defect": "Ir in place of Ti", "method": "These results are calculated by density functional theory, in the hybrid HSE06 unless a key names another functional. The film is modelled by 6 periodic cells, with no surface, which were chosen from 8 for a low energy and a wide gap. First the learned potential PET-MAD-S 1.6 quenched them from the melt at about 50 K/ps, with springs to keep hot anions from pairing. r²SCAN then aged each by keeping whichever of over 100 local disturbances lowered it, and r²SCAN+rVV10 relaxed it to zero stress. Plain r²SCAN then relaxed its atoms once more. Each site is a random Ti atom of a cell. The film only relaxes about the defect, and isn't melted or annealed with it, so an impurity that was there during growth may be bonded otherwise. Our plane-wave PAW DFT code relaxed each charge at fixed volume and spin, first in r²SCAN (500 eV) from distorted starts and from the neighbouring charges' structures, and then in HSE06 (450 eV) from the best of those, at Γ. Spin–orbit coupling and zero-point motion are left out. Charged cells have Kumagai and Oba's correction, and vertical levels that of Gake et al., both in our own code, with the film's dielectric constants from perturbation theory in r²SCAN, at Γ in one to three of its cells.", "known_error": "In our tests, mostly on vacancies, H and main-group guests in oxides and nitrides, a site's thermodynamic level in HSE06 moved by 0.05 eV in VASP at the same structures (root mean square), by 0.2 in a cell four times as large, and by 0.2 with 60% more starts, which moved a mean of six sites by 0.1. Most hardly moved, and a few by 1 eV or more. Those starts moved HSE06's vertical levels by 0.4 eV, and formation energies in both HSE06 and r²SCAN by 0.2, apart from two sites in Si₃N₄. Where we compared them, HSE06's gaps of such cells lay from about 1.5 eV under measured ones (SiO₂ and AlN) to about 1 over (Nb₂O₅), so whether a level near an edge is in a real film's gap isn't settled.", "check_against_measurements": "In HSE06, eleven vertical levels in amorphous oxides were 0.9 eV from measured absorption, photoemission and detrapping energies (root mean square), which misses our bar of 0.6, though an absorption also has the attraction that these leave out. The error in a change was 1.2 eV, against 2.1 for predicting none. HSE06's thermodynamic levels in two silicate glasses failed against redox potentials in melts: under 80% of pairs were in order, and changes were worse than predicting none. A melt compensates each charge and these cells don't, and the errors follow the defect's charge, by about 1 eV for each unit.", "definitions": "A level is the Fermi level at which two relaxed charges are equal in energy, whatever barrier lies between them. A vertical level keeps the atoms of its first charge, and has no attraction between electron and hole. Each method's edges are its own highest filled and lowest empty levels of the same cell with nothing added. They can be tail states, and they and the film's own traps can lie on the miscoordinated atoms that a fast quench leaves. U is the level at which a charge gains an electron less that at which it loses one. It is given only at sites where every carrier is on or beside the defect, and the spin on the Ir changes in both steps with no bond between anions made or broken, so its mean needn't be the difference of the mean levels. A carrier counts as spread if under about half of it lies in a sphere of 15 atoms' volume. So small a cell can't hold a shallow, hydrogen-like state. A state with no unpaired electron is spin-restricted. Each method has its own state of each charge, which is the lowest that it found, except that one with a spread carrier has to be 0.7 eV lower to count, and one with a carrier trapped elsewhere 0.5 eV. Charges that weren't tried can be lower, as the film itself can trap further carriers. A bond is any contact within 0.45 Å of the covalent radii's sum that no third atom bridges at over 80°. Formation energies have the Fermi level at the method's own valence edge, and exchange atoms with fcc Ir and ω-Ti. They leave out what the glass itself gained, where undoing the defect shows a gain. If the Ir held all the change, its formal valence would be the charge plus 4. An atom's spin or share is that in its Voronoi cell.", "charges_tried": ["+1", "0", "−1", "−2", "−3"], "site": "3 of 6", "place_angstrom": [9.43, 6.11, 5.74], "bonds_of_the_Ti_that_was_there_in_r2scan": "O at 1.83, O at 1.90, O at 1.91, O at 1.99, O at 2.01, O at 2.17 Å", "the_host_cells_atoms_by_number_of_bonds_in_r2scan": {"O": {"2": 15, "3": 51, "4": 6}, "Ti": {"5": 11, "6": 23, "7": 2}}, "structure_before_relaxing_made_from_the_r2scan_host": {"lattice_angstrom": [[10.487, 0.106, 0.014], [0.114, 10.981, 0.241], [0.017, 0.239, 10.713]], "positions_angstrom": {"O1": [6.76, 10.45, 10.22], "O2": [5.53, 4.83, 2.28], "O3": [4.77, 5.55, 10.15], "O4": [4.25, 8.07, 8.54], "O5": [6.57, 1.28, 1.33], "O6": [2.35, 3.66, 6.35], "O7": [2.44, 10.53, 4.53], "O8": [7.01, 5.62, 9.1], "O9": [0.89, 9.74, 0.11], "O10": [2.96, 9.18, 2.09], "O11": [5.14, 6.14, 7.32], "O12": [2.54, 11.28, 7.85], "O13": [1.26, 11.02, 2.43], "O14": [10.51, 5.24, 1.99], "O15": [5.25, 8.4, 5.93], "O16": [8.03, 5.24, 6.68], "O17": [10.33, 3.77, 10.89], "O18": [1.51, 1.32, -0.18], "O19": [10.34, 4.93, 7.31], "O20": [3.52, 6.74, 1.22], "O21": [10.3, 7.32, 6.8], "O22": [0.78, 2.41, 7.95], "O23": [7.03, 9.34, 4.1], "O24": [3.74, 6.77, 4.85], "O25": [6.07, 3.58, 7.82], "O26": [4.7, 3.18, 0.64], "O27": [0.74, 2.7, 3.22], "O28": [9.84, 6.08, 9.46], "O29": [2.83, 9.12, 6.83], "O30": [0.33, 7.08, 0.6], "O31": [8.21, 10.33, 1.95], "O32": [8.21, 3.77, 2.57], "O33": [4.35, 1.87, 6.59], "O34": [9.52, 1.55, 1.7], "O35": [2.28, 6.34, 6.64], "O36": [9.49, 0.78, 10.05], "O37": [1.32, 7.17, 3.48], "O38": [3.7, 0.89, 0.93], "O39": [1.83, 5.41, 9.43], "O40": [3.73, 10.24, 10.18], "O41": [3.15, 4.97, 3.31], "O42": [10.23, 10.97, 6.58], "O43": [1.46, 1.49, 5.5], "O44": [0.58, 9.13, 5.17], "O45": [6.75, 1.93, 5.93], "O46": [3.51, 2.12, 3.72], "O47": [2.32, 4.02, 0.86], "O48": [6.95, 8.31, 8.52], "O49": [8.75, 9.08, 10.48], "O50": [0.47, 4.95, 4.96], "O51": [6.54, 6.06, 4.81], "O52": [5.69, 9.83, 1.75], "O53": [7.14, 3.56, 0.11], "O54": [5.52, 7.39, 3.0], "O55": [8.14, 7.61, 2.1], "O56": [1.34, 7.93, 8.83], "O57": [5.59, 1.83, 9.49], "O58": [9.43, 2.62, 5.8], "O59": [5.1, 4.12, 5.14], "O60": [5.49, 11.17, 4.68], "O61": [5.88, 7.73, 0.26], "O62": [5.42, 10.62, 7.65], "O63": [3.34, 3.02, 9.01], "O64": [6.24, 2.22, 3.41], "O65": [7.73, 0.83, 7.91], "O66": [9.6, 9.26, 8.29], "O67": [8.37, 7.79, 5.57], "O68": [8.86, 3.25, 8.81], "O69": [8.22, 0.63, 4.18], "O70": [10.38, 9.05, 2.5], "O71": [9.11, 6.4, 3.88], "O72": [7.87, 10.01, 6.6], "Ti73": [10.1, 7.09, 2.41], "Ti74": [6.88, 0.27, 3.06], "Ti75": [0.61, 5.41, 10.81], "Ti76": [2.98, 2.71, 10.76], "Ti77": [8.49, 1.1, 5.98], "Ti78": [5.48, 0.38, 0.22], "Ti79": [4.95, 5.67, 3.89], "Ti80": [7.42, 7.51, 3.91], "Ti81": [3.8, 7.49, 6.71], "Ti82": [4.58, 8.16, 1.65], "Ti83": [1.9, 1.37, 3.67], "Ti84": [1.07, 6.27, 8.04], "Ti85": [3.83, 9.94, 8.34], "Ti86": [7.85, 9.9, 8.75], "Ti87": [0.51, 3.39, 6.18], "Ti88": [2.47, 10.56, 0.81], "Ti89": [1.44, 9.22, 3.44], "Ti90": [6.04, 1.59, 7.64], "Ti91": [1.59, 10.61, 6.23], "Ti92": [5.01, 2.14, 4.78], "Ti93": [0.11, 8.61, 9.93], "Ti94": [6.15, 4.94, 6.49], "Ti95": [5.8, 7.1, 9.22], "Ti96": [2.7, 2.28, 7.46], "Ti97": [3.92, 4.97, 1.14], "Ti98": [9.79, -0.08, 1.13], "Ti99": [6.17, 9.84, 5.77], "Ti100": [9.58, 9.05, 6.4], "Ti101": [9.91, 3.35, 2.09], "Ti102": [5.78, 3.96, 9.72], "Ti103": [6.61, 3.27, 1.87], "Ti104": [2.11, 5.84, 4.5], "Ti105": [8.69, 4.97, 8.52], "Ti106": [7.34, 8.94, 0.95], "Ti107": [10.29, 2.3, 9.58], "Ir108": [9.43, 6.11, 5.74]}}, "gap_in_hse06_ev": 4.27, "gap_in_r2scan_ev": 3.01, "levels": [{"charges": "+1/0", "above_valence_edge_in_hse06_ev": 2.16, "below_conduction_edge_in_hse06_ev": 2.11, "above_valence_edge_in_r2scan_ev": 1.56}, {"charges": "0/−1", "above_valence_edge_in_hse06_ev": 2.46, "below_conduction_edge_in_hse06_ev": 1.8, "above_valence_edge_in_r2scan_ev": 1.82}, {"charges": "−1/−2", "above_valence_edge_in_hse06_ev": 2.89, "below_conduction_edge_in_hse06_ev": 1.38, "above_valence_edge_in_r2scan_ev": 2.12}, {"charges": "−2/−3", "above_valence_edge_in_hse06_ev": 3.23, "below_conduction_edge_in_hse06_ev": 1.04, "above_valence_edge_in_r2scan_ev": 2.4}], "vertical_levels": [{"from_charge": "+1", "to_charge": "0", "above_valence_edge_in_hse06_ev": 3.2, "below_conduction_edge_in_hse06_ev": 1.07}, {"from_charge": "0", "to_charge": "+1", "above_valence_edge_in_hse06_ev": 0.91, "below_conduction_edge_in_hse06_ev": 3.36}, {"from_charge": "0", "to_charge": "−1", "above_valence_edge_in_hse06_ev": 3.53, "below_conduction_edge_in_hse06_ev": 0.74}, {"from_charge": "−1", "to_charge": "0", "above_valence_edge_in_hse06_ev": 1.4, "below_conduction_edge_in_hse06_ev": 2.87}, {"from_charge": "−2", "to_charge": "−1", "above_valence_edge_in_hse06_ev": 1.69, "below_conduction_edge_in_hse06_ev": 2.57}, {"from_charge": "−2", "to_charge": "−3", "above_valence_edge_in_hse06_ev": 4.01, "below_conduction_edge_in_hse06_ev": 0.26}, {"from_charge": "−3", "to_charge": "−2", "above_valence_edge_in_hse06_ev": 2.44, "below_conduction_edge_in_hse06_ev": 1.83}], "u_by_charge_in_hse06_ev": {"0": 0.3, "−1": 0.42, "−2": 0.34}, "states_in_hse06": [{"charge": "+1", "unpaired_electrons": 0, "carriers": "on or beside the defect", "lowest_of_the_charges_tried_at_fermi_levels": "below 2.16 eV", "formation_energy_in_r2scan_ev": 7.65, "correction_included_in_hse06_ev": 0.14, "bonds_of_the_added_Ir": "O at 1.89, O at 1.94, O at 1.95, O at 1.96, O at 2.00, O at 2.04 Å", "other_minima": [{"uncorrected_energy_over_this_in_hse06_ev": 0.4, "unpaired_electrons": 2}], "unpaired_electrons_tried_in_either_method": [0, 2, 4], "starts": {"HSE06": 2, "r²SCAN": 13}, "largest_force_ev_per_angstrom": 0.03, "relaxed_positions_of_atoms_that_moved_over_0.15_angstrom": {"O16": [8.0, 5.55, 6.79], "O21": [9.99, 7.28, 7.12], "O44": [0.59, 9.0, 5.27]}}, {"charge": "0", "unpaired_electrons": 1, "carriers": "on or beside the defect", "lowest_of_the_charges_tried_at_fermi_levels": "above 2.16 eV and below 2.46 eV", "formation_energy_in_r2scan_ev": 9.22, "bonds_of_the_added_Ir": "O at 1.91, O at 1.96, O at 1.98, O at 2.03, O at 2.05, O at 2.23 Å", "atoms_with_most_spin": [{"atom": "Ir108", "spin": 0.69}, {"atom": "O16", "spin": 0.14, "from_the_added_atom_angstrom": 2.2, "bonds": "Ti at 1.82, Ti at 1.90, Ir at 2.23 Å"}], "other_minima": [{"uncorrected_energy_over_this_in_hse06_ev": 0.22, "unpaired_electrons": 1}, {"uncorrected_energy_over_this_in_hse06_ev": 0.57, "unpaired_electrons": 3}], "unpaired_electrons_tried_in_either_method": [1, 3, 5], "starts": {"HSE06": 3, "r²SCAN": 17}, "largest_force_ev_per_angstrom": 0.035, "relaxed_positions_of_atoms_that_moved_over_0.15_angstrom": {"O19": [10.36, 5.03, 7.18], "O21": [10.05, 7.35, 7.12], "O50": [0.55, 4.8, 4.87], "O66": [9.6, 9.42, 8.33], "Ir108": [9.69, 6.16, 5.61]}}, {"charge": "−1", "unpaired_electrons": 0, "carriers": "on or beside the defect", "lowest_of_the_charges_tried_at_fermi_levels": "above 2.46 eV and below 2.89 eV", "formation_energy_in_r2scan_ev": 11.04, "correction_included_in_hse06_ev": -0.07, "bonds_of_the_added_Ir": "O at 1.90, O at 1.96, O at 2.00, O at 2.05, O at 2.08 Å", "other_minima": [{"uncorrected_energy_over_this_in_hse06_ev": 0.22, "unpaired_electrons": 2}], "unpaired_electrons_tried_in_either_method": [0, 2, 4], "starts": {"HSE06": 2, "r²SCAN": 17}, "largest_force_ev_per_angstrom": 0.022, "relaxed_positions_of_atoms_that_moved_over_0.15_angstrom": {"O16": [7.89, 5.0, 6.71], "O19": [10.36, 5.04, 7.14], "O21": [10.23, 7.41, 7.0], "O27": [0.84, 2.68, 3.07], "O37": [1.41, 7.25, 3.34], "O50": [0.66, 4.73, 4.84], "O67": [8.52, 7.76, 5.48], "O71": [9.15, 6.35, 3.74], "Ir108": [9.86, 6.22, 5.5]}}, {"charge": "−2", "unpaired_electrons": 1, "carriers": "on or beside the defect", "lowest_of_the_charges_tried_at_fermi_levels": "above 2.89 eV and below 3.23 eV", "formation_energy_in_r2scan_ev": 13.16, "correction_included_in_hse06_ev": -0.06, "bonds_of_the_added_Ir": "O at 1.89, O at 1.97, O at 1.99, O at 2.00 Å", "atoms_with_most_spin": [{"atom": "Ir108", "spin": 0.73}, {"atom": "O71", "spin": 0.12, "from_the_added_atom_angstrom": 1.9, "bonds": "Ti at 1.88, Ir at 1.89, Ti at 2.10 Å"}], "other_minima": [{"uncorrected_energy_over_this_in_hse06_ev": 0.15, "unpaired_electrons": 1}], "unpaired_electrons_tried_in_either_method": [1, 3], "starts": {"HSE06": 2, "r²SCAN": 13}, "largest_force_ev_per_angstrom": 0.041, "relaxed_positions_of_atoms_that_moved_over_0.15_angstrom": {"O19": [10.48, 4.83, 7.48], "O23": [6.88, 9.34, 4.07], "O27": [0.83, 2.68, 3.09], "O37": [1.52, 7.28, 3.28], "O50": [0.64, 4.8, 4.96], "O67": [8.61, 7.95, 5.14], "O71": [8.84, 6.14, 3.52], "Ti80": [7.3, 7.54, 3.81], "Ti87": [0.46, 3.39, 6.33], "Ir108": [9.84, 6.39, 5.1]}}, {"charge": "−3", "unpaired_electrons": 0, "carriers": "on or beside the defect", "lowest_of_the_charges_tried_at_fermi_levels": "above 3.23 eV", "formation_energy_in_r2scan_ev": 15.56, "correction_included_in_hse06_ev": 0.04, "bonds_of_the_added_Ir": "O at 1.94, O at 1.97, O at 2.03, O at 2.05 Å", "other_minima": [{"uncorrected_energy_over_this_in_hse06_ev": 0.72, "unpaired_electrons": 2, "carriers": "some trapped elsewhere in the film"}], "unpaired_electrons_tried_in_either_method": [0, 2, 4], "starts": {"HSE06": 2, "r²SCAN": 11}, "largest_force_ev_per_angstrom": 0.017, "relaxed_positions_of_atoms_that_moved_over_0.15_angstrom": {"O19": [10.49, 4.8, 7.48], "O21": [10.19, 7.29, 6.94], "O22": [0.79, 2.26, 7.99], "O23": [6.85, 9.33, 4.05], "O27": [0.84, 2.67, 3.08], "O37": [1.53, 7.3, 3.26], "O44": [0.73, 9.08, 5.18], "O50": [0.64, 4.79, 4.97], "O51": [6.46, 6.18, 4.87], "O55": [8.04, 7.72, 2.05], "O67": [8.59, 7.99, 5.1], "O71": [8.8, 6.14, 3.51], "Ti80": [7.29, 7.5, 3.79], "Ti104": [2.01, 5.99, 4.47], "Ir108": [9.86, 6.49, 5.1]}}]}